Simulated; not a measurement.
{"formula": "Y2NiPdO6", "space_group": "P2_1/c", "property": "electric field gradients and quadrupole couplings", "method": {"name": "r²SCAN+U (U = 2.4 eV on Ni)", "program": "our DFT code", "known_error": "In our tests on 74 crystals, none a known magnet or with a U, 83 quadrupole couplings lay typically 10% from the measured ones, but small ones can be far off, and in four salts with nearly degenerate d orbitals Fe's Mössbauer splittings were mostly 1.6 to 3 times too large."}, "notes": ["The gradients are for atoms at rest. Vzz is the tensor's principal value of largest size. A coupling is the size of eQVzz/h, for the isotope's tabulated quadrupole moment Q (Stone, IAEA, INDC(NDS)-0833, 2021). A site's number counts its element's sites in the structure's order.", "The gradient at Ni is less sure than the known error says. In our repeats of gradients over 0.3 × 10²¹ V/m² that passed our other checks, our DFT code's and VASP's sizes differed by over a quarter at 17 of 48 sites of Ni and 12 of 44 of Ir, against 4% of all others.", "The gradients are those of the magnetic state, whose order, uneven filling of the orbitals or slight distortion can give a site a gradient or an asymmetry that the structure's symmetry forbids. Where it makes a site's atoms differ, the largest is given. An NQR line leaves out the hyperfine field of that order, which would split it.", "The remaining notes are on the crystal's structure and ground state.", "In our tests on oxides of divalent Mn or Ni, the gap in r²SCAN with a U was mostly too narrow, by up to 1.8 eV.", "r²SCAN+U can choose the wrong magnetic order, or give one to a crystal that really has none."], "caution": "Some of these results are doubtful; see the notes after them.", "values": {"sites": {"Y": {"Vzz_1e21_V_per_m2": -8.06, "asymmetry": 0.46}, "Ni": {"Vzz_1e21_V_per_m2": -1.89, "asymmetry": 0.65, "isotope": "61Ni", "quadrupole_coupling_size_MHz": 7.4, "highest_NQR_line_MHz": 3.95}, "Pd": {"Vzz_1e21_V_per_m2": null}, "O1": {"Vzz_1e21_V_per_m2": 12.1, "asymmetry": 0.06, "Vzz_axis": "towards a neighbouring Pd", "isotope": "17O", "quadrupole_coupling_size_MHz": 7.47, "highest_NQR_line_MHz": 2.24}, "O2": {"Vzz_1e21_V_per_m2": 12.4, "asymmetry": 0.07, "Vzz_axis": "towards a neighbouring Pd", "isotope": "17O", "quadrupole_coupling_size_MHz": 7.7, "highest_NQR_line_MHz": 2.31}, "O3": {"Vzz_1e21_V_per_m2": 11.8, "asymmetry": 0.24, "Vzz_axis": "towards a neighbouring Pd", "isotope": "17O", "quadrupole_coupling_size_MHz": 7.33, "highest_NQR_line_MHz": 2.17}}}, "structure": {"cell": {"a": 5.266, "b": 5.668, "c": 9.22, "beta": 124.71}, "sites": [["Y", "4e", 0.2261, 0.0774, 0.7492], ["Ni", "2a", 0, 0, 0], ["Pd", "2d", 0.5, 0, 0.5], ["O", "4e", 0.1304, 0.1909, 0.442], ["O", "4e", 0.2568, 0.6972, 0.4399], ["O", "4e", 0.371, 0.044, 0.2512]], "relaxed_in": "r²SCAN+U (U = 2.4 eV on Ni)", "starting_structure": "a calculated one from the Alexandria database"}, "ground_state": {"method": "r²SCAN+U", "program": "our DFT code", "energy_above_hull_meV_per_atom": 4, "magnetic_order": "antiferromagnetic"}, "notes_on_the_results": {"notes": ["In 10²¹ V/m², Vzz comes out as +1.6 (asymmetry 0.87) at Pd. That isn't given as a value, since it's what is left of large parts that cancel, on which our codes have disagreed.", "By Löwdin's projections, O1's p orbital along the axis of Vzz holds 1.49 electrons, and the two across it 1.76 each on average; O2's p orbital along the axis of Vzz holds 1.49 electrons, and the two across it 1.77 each on average; O3's p orbital along the axis of Vzz holds 1.49 electrons, and the two across it 1.76 each on average. These counts move charge from anions to cations, so they compare only between sites with like neighbours, and to about 0.03 electron. In our tests such counts followed large changes of a gradient, but not always those of about 10%.", "Where the asymmetry is near 1, Vzz's sign and axis say little."]}, "run_times": {"this_property": ["Our DFT code, r²SCAN+U single point with electric field gradients (40 atoms, 96 k-points, spin-polarised): 58 s on 16 vCPUs (AMD EPYC).", "Our DFT code, r²SCAN+U single point (40 atoms, 96 k-points, spin-polarised): 80 s on 16 vCPUs (AMD EPYC).", "Together these used 37 vCPU-minutes."]}}